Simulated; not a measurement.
{"formula": "Na2AgPS4", "space_group": "Pmn2_1", "property": "band gap", "method": {"name": "HSE06, without phonons or spin–orbit coupling, but for the values that name the coupling", "program": "dft", "known_error": "In our tests on 80 compounds of Cu or Ag, HSE06 missed the measured gap by 0.35 eV on average, and was usually too narrow."}, "notes": ["HSE06's band edges were sought on its k-mesh, at points where the ground state's bands lie at or near their edges, and where its own levels pointed to a narrower gap. So a place that symmetry doesn't fix is usually taken from those bands, and is only rough.", "Coordinates of k are in the reciprocal axes of the conventional cell."], "caution": "The crystal's structure or ground state is in some doubt; see the notes after the results.", "structure": {"cell": {"a": 7.696, "b": 6.697, "c": 6.889}, "sites": [["Na", "4b", 0.2459, 0.3011, 0], ["Ag", "2a", 0, 0.2384, 0.4287], ["P", "2a", 0, 0.72, 0.9261], ["S", "2a", 0, 0.474, 0.7456], ["S", "2a", 0, 0.6126, 0.2031], ["S", "4b", 0.2095, 0.8984, 0.8596]], "relaxed_in": "r²SCAN", "starting_structure": "a calculated one from the Alexandria database"}, "values": {"band_gap_eV": 3.03, "gap_type": "indirect, but nearly direct", "valence_top_at": "Γ", "conduction_bottom_at": "near k = (0, 0.15, 0)", "least_direct_gap_eV": 3.04, "least_direct_gap_at": "near k = (0, 0.07, 0)", "band_gap_with_spin_orbit_eV": 3.03}, "ground_state": {"method": "r²SCAN", "program": "dft", "energy_above_hull_meV_per_atom": 36, "band_gap_eV": 2.29, "magnetic_order": "none"}, "notes_on_the_results": {"notes": ["At their nearest, the two edges' k-points lie 0.14 Å⁻¹ apart.", "Spin–orbit coupling doesn't change the gap in r²SCAN on this structure, and so is taken not to change HSE06's.", "The remaining notes are on the crystal's structure and ground state.", "The crystal's relaxation moved far from the starting structure."]}, "run_times": {"this_property": ["HSE06 single point with band energies (16 atoms, 36 k-points, bands at 6 k-points): 40 s on 16 vCPUs (Intel Xeon).", "r²SCAN+SOC single point with band energies (16 atoms, 36 k-points, with a search for the band edges over many further k-points): 66 s on 16 vCPUs (Intel Xeon).", "Together these used 28 vCPU-minutes.", "Of these, the runs added for a study of the band edges with spin–orbit coupling (methods run: r²SCAN+SOC) used 18 vCPU-minutes.", "A calculation may also rest on runs that weren't added for it."]}}